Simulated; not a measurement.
{"formula": "NbCr2", "space_group": "Fd-3m", "property": "relaxed structure and ground state", "method": {"name": "revPBE+D3", "program": "dft", "in_general": "The crystal is relaxed with density functional theory in a plane-wave PAW code, using revPBE+D3, with spin. That is revPBE, a GGA functional, with the D3(BJ) correction for dispersion forces. DFT starts from a learned potential's guess (PET-MAD or PET-OMat) where that lies near the starting structure, and from the starting structure too where the guess goes far. A few collinear magnetic orders are tried wherever a moment survives, and the relaxation keeps the starting symmetry unless such an order lowers it. All this is at 0 K, for perfectly ordered crystals, without zero-point energy, spin–orbit coupling or a Hubbard U."}, "structure": {"origin_choice": 2, "cell": {"a": 6.846}, "sites": [["Nb", "8a", 0.125, 0.125, 0.125], ["Cr", "16d", 0.5, 0.5, 0.5]], "relaxed_in": "revPBE+D3", "starting_structure": "a measured one from the Crystallography Open Database", "before_relaxation": {"space_group": "Fd-3m", "origin_choice": 2, "cell": {"a": 6.974}, "sites": [["Nb", "8a", 0.125, 0.125, 0.125], ["Cr", "16d", 0.5, 0.5, 0.5]]}}, "values": {"volume_Å3_per_atom": 13.37, "density_g_per_cm3": 8.15, "formation_energy_eV_per_atom": -0.022, "band_gap_eV": 0.0, "magnetic_order": "none"}, "measured": ["Measured at an unlisted temperature: a = 6.974 Å (Izvestiya Akademii Nauk SSSR, Neorganicheskie Materialy 1, 2205, 1965; COD 1524739). The relaxed volume is 5.4% smaller."], "notes_on_the_results": {"notes": ["Relaxed NbCr₂: space group Fd-3m, 6 atoms in the primitive cell, 13.37 Å³ per atom, 8.15 g/cm³", "Neighbours: Nb has 12 Cr at 2.84 Å and 4 Nb at 2.96 Å. Cr has 6 Cr at 2.42 Å and 6 Nb at 2.84 Å [icosahedron].", "Formation energy: −0.022 eV per atom, from bcc Nb (space group Im-3m) and antiferromagnetic bcc Cr (space group Im-3m).", "Magnetism: no moments. No lower state came from starting with parallel or opposed spins.", "Band gap (revPBE+D3): none, so it is a metal. The density of states at the Fermi level, averaged over about 0.1 eV, is 1.20 per eV per atom."]}, "run_times": {"this_calculation": ["revPBE+D3 single point, 18 runs: from 1 s (6 atoms, 432 k-points, light settings) to 51 s (12 atoms, 256 k-points, spin-polarised, light settings) on 4 vCPUs, summing to 4.5 min.", "revPBE+D3 relaxation (6 atoms, 8×8×8 k-mesh, 5 steps): 15 s on 4 vCPUs (Intel Xeon).", "revPBE+D3 single point with band energies (6 atoms, 8×8×8 k-mesh, bands at 108 k-points): 3 s on 4 vCPUs (AMD EPYC).", "s-dftd3, D3 dispersion energies at several volumes (6 atoms): 1 s on 4 vCPUs (AMD EPYC).", "Together these used 19 vCPU-minutes."]}}